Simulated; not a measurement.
{"formula": "CdB5O7F3", "space_group": "Cmc2_1", "property": "relaxed structure and formation energy", "method": {"name": "r²SCAN", "program": "dft", "known_error": "On oxides and halides in our tests, it missed measured formation enthalpies by 0.07 eV per atom and volumes by 1% on average. Its competing phases and elements may have used any of our builds. Put on one zero, their energies agreed within 0.13 meV per atom in nine of ten, but about one magnetic run in fifty ended in another state."}, "notes": ["A learned potential took the relaxation's first steps, and DFT finished it. No distortion of lower symmetry was looked for, except any that an order of spins or orbitals brings, so the crystal may be unstable against one.", "The hull is built from a list of measured and predicted phases of these elements, in the same method. Most of those were relaxed by a learned potential and then loosely by DFT, which in a few left the potential's cell as it was.", "A label such as B1 counts that element's sites, in the structure's order.", "Our list of phases has no other structure of this formula, so none was compared.", "The gap in r²SCAN is typically 20 to 30% too narrow, by our tests."], "values": {"formation_energy_eV_per_atom": -2.606, "energy_above_hull_meV_per_atom": 0, "cohesive_energy_eV_per_atom": 6.01, "band_gap_eV": 5.33, "gap_is_direct": true, "least_direct_gap_eV": 5.33, "density_g_per_cm3": 3.46, "volume_Å3_per_atom": 10.05, "magnetic_order": "none", "dimensions_of_bonding": 3, "is_polar": true, "nearest_neighbours_Å": {"B–O": 1.36, "B–F": 1.42, "Cd–F": 2.27}, "neighbours": {"Cd": "3 F (1 at 2.27 and 2 at 2.43 Å) and 6 O (2 at 2.44, 2 at 2.49 and 2 at 2.60 Å)", "B1 and B2": "3 O at 1.43 to 1.52 Å and 1 F at 1.42 to 1.43 Å", "B3": "3 O (2 at 1.36 and 1 at 1.37 Å)", "O1": "3 B at 1.52 Å", "O2, O3 and O4": "2 B at 1.36 to 1.45 Å (120 to 126° apart) and 1 Cd at 2.44 to 2.60 Å", "F1 and F2": "1 B at 1.42 to 1.43 Å and 1 Cd at 2.27 to 2.43 Å (B–F–Cd 139 to 143°)"}, "lowest_mixture_of_other_formulas": [{"formula": "CdB4O7", "space_group": "Pbca", "share_of_atoms": 0.469, "formation_energy_eV_per_atom": -2.412, "structure_is_from": "the Materials Project"}, {"formula": "B2O3", "space_group": "P3_121", "share_of_atoms": 0.273, "formation_energy_eV_per_atom": -2.544, "structure_is_from": "the Materials Project"}, {"formula": "Cd(BF4)2", "space_group": "Pbca", "share_of_atoms": 0.258, "formation_energy_eV_per_atom": -2.943, "structure_is_from": "the Materials Project"}], "energy_above_that_mixture_meV_per_atom": -21}, "structure": {"cell": {"a": 9.914, "b": 8.341, "c": 7.779}, "sites": [["Cd", "4a", 0, 0.2339, 0], ["B", "4a", 0, 0.1746, 0.3861], ["B", "8b", 0.1326, 0.369, 0.5853], ["B", "8b", 0.2354, 0.2342, 0.3323], ["O", "4a", 0, 0.3194, 0.504], ["O", "8b", 0.1157, 0.1726, 0.2766], ["O", "8b", 0.1437, 0.2962, 0.7543], ["O", "8b", 0.2431, 0.3258, 0.476], ["F", "4a", 0, 0.0378, 0.4976], ["F", "8b", 0.1299, 0.4614, 0.1021]], "relaxed_in": "r²SCAN", "before_relaxation": {"source": "a guess, made by putting other elements into another crystal's structure, and relaxing or resizing it with learned potentials", "space_group": "Cmc2_1", "cell": {"a": 9.9, "b": 8.394, "c": 7.857}, "sites": [["Cd", "4a", 0, 0.2373, 0], ["B", "4a", 0, 0.1729, 0.3831], ["B", "8b", 0.1326, 0.364, 0.5847], ["B", "8b", 0.2359, 0.2328, 0.3324], ["O", "4a", 0, 0.313, 0.5049], ["O", "8b", 0.1158, 0.175, 0.2744], ["O", "8b", 0.1432, 0.295, 0.7539], ["O", "8b", 0.2439, 0.3186, 0.4783], ["F", "4a", 0, 0.0333, 0.4877], ["F", "8b", 0.1294, 0.4673, 0.0964]]}}, "notes_on_the_results": {"notes": ["Through its 6 O and 3 F, Cd shares edges with 3 B, and corners with 9 B. Through its 3 O and 1 F, B1 shares an edge with 1 Cd, and corners with 1 Cd and 4 B (B–O–B 118 to 120°). Through its 3 O and 1 F, B2 shares corners with 3 Cd and 4 B (B–O–B 118 to 126°). Through its 3 O, B3 shares an edge with 1 Cd, and corners with 1 Cd and 3 B (B–O–B 120 to 126°).", "The formation energy is relative to hcp Cd, α-rhombohedral B, O₂ molecules and F₂ molecules.", "The relaxed crystal is itself among the listed phases, one built by analogy with a form of CaB₅O₇F₃.", "No moments survive from a start with parallel spins.", "The band gap is direct, at Γ."]}, "run_times": {"relaxation_and_ground_state": ["The learned potential PET-MAD, first guess at the structure, which DFT may not use (32 atoms): 15 s on 4 vCPUs (AMD EPYC).", "r²SCAN single point (32 atoms, 32 k-points, spin-polarised): 43 s on 4 vCPUs (Intel Xeon).", "r²SCAN single point (32 atoms, 128 k-points): 16 s on 16 vCPUs (Intel Xeon).", "r²SCAN relaxation (32 atoms, 32 k-points, 7 steps): 18 s on 16 vCPUs (Intel Xeon).", "r²SCAN single point with band energies (32 atoms, 32 k-points, bands at 57 k-points): 28 s on 16 vCPUs (Intel Xeon).", "r²SCAN single point with band energies (32 atoms, 32 k-points, bands at 4 k-points): 12 s on 4 vCPUs (AMD EPYC).", "Together these used 21 vCPU-minutes."]}}